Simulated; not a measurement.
{"formula": "Li2NpS3", "space_group": "C2/m", "property": "altermagnetism and spin splitting", "method": {"name": "r²SCAN", "program": "dft", "known_error": "Its classing of a given order agreed with a second analysis for all 137 antiferromagnets in our tests, so it is as sure as the calculated order and structure."}, "notes": ["These values belong to the calculated collinear order, which may well not be the real one, and another order would have others.", "The values leave out spin–orbit coupling.", "The remaining notes are on the crystal's structure and ground state.", "A partly filled 5f shell has several states in r²SCAN, and a calculation can end in one that is up to 0.1 eV per atom above the lowest, with another gap and another ranking of the magnetic orders.", "The moments on neptunium are the spins alone, without the orbital moment, which opposes the spin and is usually as large or larger. The real moments on neptunium, and their order, may be quite different, or they may vanish.", "r²SCAN puts the filled 5f levels of neptunium too high and the empty ones too low, so the real gap may be much wider than r²SCAN's.", "With spin–orbit coupling a gap in r²SCAN is usually too narrow, so it needn't be nearer the real one than the gap without.", "r²SCAN can choose the wrong magnetic order, or give one to a crystal that really has none."], "values": {"is_altermagnet": false, "largest_spin_moment_within_a_sphere_μB": 2.91}, "structure": {"cell": {"a": 6.742, "b": 11.657, "c": 6.528, "beta": 110.19}, "sites": [["Li", "2a", 0, 0, 0], ["Li", "2d", 0, 0.5, 0.5], ["Li", "4g", 0, 0.3343, 0], ["Np", "4h", 0, 0.1665, 0.5], ["S", "4i", 0.2412, 0, 0.752], ["S", "8j", 0.2466, 0.1708, 0.2528]], "relaxed_in": "r²SCAN", "starting_structure": "a guess, made by putting other elements into another crystal's structure, and relaxing or resizing it with learned potentials"}, "ground_state": {"method": "r²SCAN", "program": "dft", "energy_above_hull_meV_per_atom": 0, "magnetic_order": "antiferromagnetic"}, "notes_on_the_results": {"notes": ["In the calculated order, spins are opposed in 2/3 of the Np–Np pairs at 3.89 Å. The real crystal's pattern can be another.", "It isn't an altermagnet, since a translation takes one spin's atoms to the other's, which makes the two spins' bands the same at every k-point. None of the orders that were searched is one."]}}